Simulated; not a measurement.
{"formula": "CsCuUTe3", "space_group": "Cmcm", "property": "magnetic ordering temperature, exchange couplings and magnons", "method": {"name": "r²SCAN+rVV10 fit to collinear orders' energies, with a classical Monte Carlo", "program": "The DFT code and UppASD 6.0.2", "known_error": "Our tests had too few crystals with such spins to give its error."}, "notes": ["The couplings are from the energies of collinear orders, with the relaxed crystal held. 12 runs were made, in cells of up to 24 atoms. The k-meshes have 24 to 81 points.", "The Curie–Weiss temperature is much rougher than an ordering temperature, and can have the wrong sign where couplings compete.", "With the same couplings, quantum spins S would have mean-field and Curie–Weiss temperatures (S + 1)/S times as large as these classical ones.", "The remaining notes are on the crystal's structure and ground state.", "A partly filled 5f shell has several states in r²SCAN, and a calculation can end in one that is up to 0.1 eV per atom above the lowest, with another gap and another ranking of the magnetic orders.", "The ground state's moments on uranium are the spins alone, without the orbital moments that spin–orbit coupling brings. The real moments on uranium, and their order, may be quite different, or they may vanish.", "With moments on an open 5f shell, the gap in r²SCAN+rVV10 was typically one to two thirds of HSE06's in our tests, both without spin–orbit coupling, which may narrow them.", "r²SCAN+rVV10 can choose the wrong magnetic order, or give one to a crystal that really has none."], "caution": "Some of these results are doubtful; see the notes after them.", "structure": {"cell": {"a": 4.34, "b": 16.757, "c": 11.455}, "sites": [["Cs", "4c", 0, 0.2583, 0.25], ["Cu", "4c", 0, 0.535, 0.25], ["U", "4a", 0, 0, 0], ["Te", "4c", 0, 0.9429, 0.25], ["Te", "8f", 0, 0.3769, 0.562]], "relaxed_in": "r²SCAN+rVV10", "starting_structure": "a calculated one from the Materials Project"}, "values": {"neel_temperature_K": null}, "ground_state": {"method": "r²SCAN+rVV10", "program": "dft", "energy_above_hull_meV_per_atom": 0, "magnetic_order": "antiferromagnetic"}, "notes_on_the_results": {"notes": ["The fit is too poor for any of the figures below to be given as a value. Such a misfit comes from couplings of more than two spins, from orbitals that are filled differently in different orders, or from longer couplings than could be fitted.", "They are fitted to E = −Σ J e·e over pairs of unit vectors, so a positive J favours parallel spins. There are 4 couplings, out to 8.7 Å, which take in those of longer bonds. Of the couplings, 3 are too small to tell from none, and taken as none. The fit misses the energies by 37 meV per spin, where those energies span 110 meV per spin. The spins are U 2.0 μB, by the orders' net moments. Spin–orbit coupling is left out, and the functional describes the f moments of U badly, so what follows may be far from the truth.", "The chief couplings in meV, each with the first atom's number of such neighbours: U–U +9.0 (2 at 5.73 Å).", "All of one atom's couplings add up to: U +18.0 meV.", "In the model this order is stable against every small turn, so no spiral, canting or other order lies lower.", "In a classical Monte Carlo (UppASD) it orders at 1.9 K, against 70 K in mean field. Its couplings of over a twentieth of the strongest join the spins only into chains. The Monte Carlo's figure then rests on what little holds the order together, and on the shape of the sample that was simulated, so it isn't given as a value. Whether and where the real crystal orders would also depend on quantum fluctuations and on the anisotropy, which is left out. The Curie–Weiss temperature is +70 K.", "Magnons, by UppASD's linear spin-wave theory without anisotropy: their band is 36 meV wide, and a softer mode lies below the long waves, so no speed is given for them.", "The remaining notes are on the crystal's structure and ground state.", "The ground state's band edges weren't searched for again with spin–orbit coupling, so its gap with that may be too wide."]}, "run_times": {"this_property": ["r²SCAN+rVV10 single point, 12 runs (spin-polarised): from 64 s (12 atoms, 81 k-points) to 19 min (24 atoms, 40 k-points) on 16 vCPUs (AMD EPYC), summing to 91 min.", "UppASD, classical Heisenberg Monte Carlo temperature scan with the model's ground state and spin waves (4 spins and 4 couplings per cell, supercells of some thousands of spins): 27 s on 16 vCPUs (AMD EPYC).", "Together these used 24 vCPU-hours."]}}